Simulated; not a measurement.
{"material": "ZrO2 with Ca on 6.25% of the cation sites and W on 6.25% of the cation sites, stress-free", "series": ["Fluorite oxides with 2 Ca on cation sites and 2 W on cation sites, in a cell of 32 formula units, stress-free: the host changes", "ZrO2 with 2 X on cation sites and 2 W on cation sites, in a cell of 32 formula units, stress-free: the element X changes", "ZrO2 with n Ca on cation sites and n W on cation sites, in a cell of 32 formula units, stress-free: the number n changes"], "method": "Plane-wave PAW DFT in our DFT code, with static nuclei, in a neutral periodic cell of 32 formula units, Zr28Ca2W2O64. Structures were searched with the learned potential PET-MAD, which also proposed the steps, and relaxed on r²SCAN+rVV10's forces at the k-point (¼, ¼, ¼). Values in r²SCAN, PBEsol and LDA are each relaxed again in that functional, on its own lattice, and HSE06's are single points on the r²SCAN+rVV10 structures. Energies, gaps and charges are taken on four k-points that include Γ, after a search for lower electronic states, which also tries spin in the main method, and in the others if the gap is narrow. A gap is between the last filled and the first empty level there, a defect's included. The smooth cutoff is centred at 570 eV, or 510 eV in HSE06. The cell's edges are free and its angles held. The polar phase's long axis is a, its polar and spacer layers alternate along b, and its polar axis is c. Space groups are those of the pure oxides. The starting state was tested for a plateau by relaxing its atoms further, towards 0.001 eV/Å, and then its cell if they moved, and any fall of over 0.5 meV per formula unit was kept. The reversed states and any minimum on a route weren't tested so. The cations are in one fixed quasi-random arrangement. Coordinations are Hoppe's effective ones, with their weighted bond lengths. The dopants' and vacancies' sites aren't searched again in the reversed state, so it can differ in energy. Uniform reversal is a climbing elastic band on which the rows of anions along c are held in step, as is the ions' net shift along a and b. The atoms are otherwise free. A barrier is its top over the starting state. That top wasn't tested for a second unstable direction, so a lower way may lie beside it. The polarisation is half the charge that a reversal moves along c, by Berry phases. Those phases, and the images' and the reversed state's energies, are at (¼, ¼, ¼). The steepest slope is the field along c at which the band's own path would run downhill throughout. Nothing is relaxed in a field, so it only estimates the intrinsic coercive field. Real films switch by nuclei and moving walls, at lower fields. The free path holds no atoms, and its barrier depends on the cell's size. It was searched with PET-MAD, on which its way between the saddles rests. The other methods have only the saddle that is highest in the main one.", "known_errors": ["The checks against measurements give mean differences, for r²SCAN+rVV10 unless another method is named. Our marks were set beforehand. A value's is in brackets, and changes between compositions or stresses have to be within 50% of their size, with 80% going the right way.", "The polarisation by the tetragonal route, against spontaneous ones inferred from Y-doped HfO2 films: 12% off on 3 values (mark 20%). This met our marks.", "That polarisation, against √3 times the remanent one of (111) HfO2 films with Ce, Y or Zr: 2.1 times as large on 5 values (mark 20%); the changes are 46% off; 2 of 2 go the right way. This missed our marks. A remanent value counts only the part of a film that is polar and switches.", "The steepest slope of a uniform reversal's energy against its polarisation, on the route where it's least, against the coercive fields along c of (111) HfO2 films with Ce, Y or Zr: 7.7 times as large on 5 values (mark 50%). This missed our marks. Films switch by nuclei and moving walls.", "Barriers have no measured values. Other dopants weren't checked, nor the effects of vacancies or strain.", "VASP's r²SCAN+rVV10 differs by 4% on 22 barriers (of 74 meV per formula unit on average).", "In undoped crystals, on 24 barriers (of 106 meV per formula unit on average), the differences from the RPA are 5% for r²SCAN+rVV10, 7% for r²SCAN, 5% for PBEsol, 9% for LDA and 12% for HSE06.", "The free path is searched twice, the second time harder, and the lower sound one is kept. ", "Our DFT code warns that the Berry phases' mesh is coarse, but 2×2×4 k-points changed 15 polarisations by 0.3% at most.", "Another quasi-random arrangement of the dopants changed 48 uniform barriers by 11% on average, and 37 meV per formula unit at most."], "doubts": ["Some of these results are doubtful; see the notes after them."], "starting_state": {"r²SCAN+rVV10": {"a_b_c_A": [5.271, 5.067, 5.092], "volume_per_cation_site_A3": 34.0, "by_element": {"Ca": {"coordination": 6.7, "bond_A": 2.3, "bader_charge_e": 1.59}, "Zr": {"coordination": 6.6, "bond_A": 2.142, "bader_charge_e": 2.69}, "W": {"coordination": 6.2, "bond_A": 1.967, "bader_charge_e": 3.13}, "O": {"coordination": 3.2, "bond_A": 2.126, "bader_charge_e": -1.32}}, "mean_anion_shifts_from_fluorite_A": {"tetragonal_along_a": 0.356, "polar_along_c": 0.281, "antipolar_along_c": 0.274}}, "gap_eV": {"r²SCAN+rVV10": 2.98, "HSE06": 4.03}}, "uniform_reversal": {"by the tetragonal structure": {"motion": "The threefold oxygens go back through their fluorite sites, and the same layers end polar.", "barrier_meV_per_formula_unit": {"r²SCAN+rVV10": 22.1, "r²SCAN": 17.2, "PBEsol": 23.6, "LDA": 24.2, "HSE06": 17.0}, "polarisation_uC_per_cm2": {"r²SCAN+rVV10": 52.5, "r²SCAN": 49.7, "PBEsol": 53.1, "LDA": 55.6}, "steepest_slope_as_a_field_there_and_back_MV_per_cm": {"r²SCAN+rVV10": [6.3, 7.3], "r²SCAN": [4.8, 4.7], "PBEsol": [6.6, 8.2], "LDA": [7.8, 8.7]}, "reversed_state's_energy_meV_per_formula_unit": {"r²SCAN+rVV10": -8.4, "r²SCAN": -8.6, "PBEsol": -8.0, "LDA": -7.9}, "r²SCAN+rVV10": {"band": "It began as a straight one by the undistorted tetragonal structure, since a band by way of the relaxed tetragonal minimum was higher.", "anions'_mean_travel_against_the_cations_A": 0.561, "effective_charge_of_an_anion_over_that_travel_e": -1.98, "images": {"charge_switched_uC_per_cm2": [0.0, 7.2, 14.6, 22.1, 27.6, 42.4, 51.3, 61.5, 75.0, 82.7, 90.2, 97.6, 105.0], "energy_meV_per_formula_unit": [0.0, 4.6, 14.3, 21.0, 22.0, 13.5, 5.0, 11.1, 18.5, 16.8, 7.9, -3.2, -8.4], "largest_force_left_eV_per_A": 0.06}}, "top": {"r²SCAN+rVV10": {"a_b_c_A": [5.272, 5.101, 5.095], "volume_per_cation_site_A3": 34.26, "by_element": {"Ca": {"coordination": 7.1, "bond_A": 2.331, "bader_charge_e": 1.59}, "Zr": {"coordination": 6.3, "bond_A": 2.133, "bader_charge_e": 2.69}, "W": {"coordination": 4.9, "bond_A": 1.889, "bader_charge_e": 3.12}, "O": {"coordination": 3.0, "bond_A": 2.113, "bader_charge_e": -1.32}}, "mean_anion_shifts_from_fluorite_A": {"tetragonal_along_a": 0.318, "polar_along_c": 0.128, "antipolar_along_c": 0.121}}, "gap_eV": {"r²SCAN+rVV10": 3.18, "HSE06": 4.24}}}, "with the layers changing roles": {"motion": "The spacer layers turn polar as the polar ones turn into spacers. Halfway is the Pbcn structure, or the tetragonal one where the antipolar shift vanishes.", "barrier_meV_per_formula_unit": {"r²SCAN+rVV10": 27.6, "r²SCAN": 23.6, "PBEsol": 28.8, "LDA": 29.5, "HSE06": 23.6}, "polarisation_uC_per_cm2": {"r²SCAN+rVV10": 53.1, "r²SCAN": 50.4, "PBEsol": 53.7, "LDA": 56.1}, "steepest_slope_as_a_field_there_and_back_MV_per_cm": {"r²SCAN+rVV10": [6.0, 8.9], "r²SCAN": [4.7, 7.6], "PBEsol": [6.6, 9.1], "LDA": [7.6, 9.6]}, "reversed_state's_energy_meV_per_formula_unit": {"r²SCAN+rVV10": -3.6, "r²SCAN": -3.6, "PBEsol": -3.3, "LDA": -2.8}, "antipolar_shift_near_halfway_A": {"r²SCAN+rVV10": 0.01, "r²SCAN": 0.01, "PBEsol": 0.01, "LDA": 0.01}, "r²SCAN+rVV10": {"anions'_mean_travel_against_the_cations_A": 0.568, "effective_charge_of_an_anion_over_that_travel_e": -1.98, "images": {"charge_switched_uC_per_cm2": [0.0, 6.6, 13.3, 17.4, 22.3, 26.9, 28.3, 45.6, 45.0, 47.7, 47.0, 50.1, 57.0, 64.7, 72.4, 78.8, 87.1, 93.6, 100.0, 106.2], "energy_meV_per_formula_unit": [0.0, 4.0, 12.4, 17.3, 20.9, 21.7, 21.6, 15.0, 16.8, 13.0, 11.1, 7.0, 9.6, 17.8, 25.2, 27.5, 22.5, 11.8, 1.0, -3.6], "largest_force_left_eV_per_A": 0.08}}, "top": {"r²SCAN+rVV10": {"a_b_c_A": [5.269, 5.099, 5.096], "volume_per_cation_site_A3": 34.22, "by_element": {"Ca": {"coordination": 7.1, "bond_A": 2.327, "bader_charge_e": 1.59}, "Zr": {"coordination": 6.2, "bond_A": 2.132, "bader_charge_e": 2.69}, "W": {"coordination": 5.2, "bond_A": 1.908, "bader_charge_e": 3.13}, "O": {"coordination": 3.0, "bond_A": 2.113, "bader_charge_e": -1.32}}, "mean_anion_shifts_from_fluorite_A": {"tetragonal_along_a": 0.316, "polar_along_c": -0.133, "antipolar_along_c": 0.122}}, "gap_eV": {"r²SCAN+rVV10": 3.02, "HSE06": 4.07}}}, "across the cation planes": {"motion": "The threefold oxygens go on through a plane of cations, by the Pbcm structure. That moves charge the opposite way to the other two routes.", "barrier_meV_per_formula_unit": {"r²SCAN+rVV10": 118.5, "r²SCAN": 130.1, "PBEsol": 123.4, "LDA": 121.2, "HSE06": 149.9}, "polarisation_uC_per_cm2": {"r²SCAN+rVV10": 67.2, "r²SCAN": 69.2, "PBEsol": 67.1, "LDA": 66.7}, "steepest_slope_as_a_field_there_and_back_MV_per_cm": {"r²SCAN+rVV10": [13.9, 13.8], "r²SCAN": [15.0, 14.6], "PBEsol": [14.9, 14.9], "LDA": [14.8, 15.3]}, "reversed_state's_energy_meV_per_formula_unit": {"r²SCAN+rVV10": 0.5, "r²SCAN": 0.7, "PBEsol": 0.1, "LDA": 0.0}, "r²SCAN+rVV10": {"anions'_mean_travel_against_the_cations_A": 0.709, "effective_charge_of_an_anion_over_that_travel_e": -2.01, "images": {"charge_switched_uC_per_cm2": [0.0, 8.7, 18.5, 31.3, 47.3, 65.9, 86.0, 102.8, 115.9, 125.8, 134.3], "energy_meV_per_formula_unit": [0.0, 7.8, 31.0, 68.3, 104.3, 118.4, 103.8, 69.0, 31.5, 8.0, 0.5], "largest_force_left_eV_per_A": 0.04}}, "top": {"r²SCAN+rVV10": {"a_b_c_A": [5.284, 5.01, 5.02], "volume_per_cation_site_A3": 33.22, "by_element": {"Ca": {"coordination": 6.3, "bond_A": 2.299, "bader_charge_e": 1.58}, "Zr": {"coordination": 6.2, "bond_A": 2.132, "bader_charge_e": 2.67}, "W": {"coordination": 5.7, "bond_A": 1.923, "bader_charge_e": 3.12}, "O": {"coordination": 3.0, "bond_A": 2.104, "bader_charge_e": -1.32}}, "mean_anion_shifts_from_fluorite_A": {"tetragonal_along_a": 0.368, "polar_along_c": 0.618, "antipolar_along_c": 0.619}}, "gap_eV": {"r²SCAN+rVV10": 2.92, "HSE06": 3.94}}}}, "easiest_uniform_route": {"r²SCAN+rVV10": "by the tetragonal structure", "r²SCAN": "by the tetragonal structure", "PBEsol": "by the tetragonal structure", "LDA": "by the tetragonal structure", "HSE06": "by the tetragonal structure"}, "lowest_free_path_found": {"search": "PET-MAD relaxed 14 paths, towards 3 reversed states. The one that was kept, by its r²SCAN+rVV10 top, began as the route by the tetragonal structure, taken as a moving front. It has 4 high summits in PET-MAD, of which r²SCAN+rVV10 refined 1.", "barrier_meV_per_formula_unit": {"r²SCAN+rVV10": 14.0, "r²SCAN": 7.7, "PBEsol": 16.1, "LDA": 16.9, "HSE06": 5.7}, "r²SCAN+rVV10": {"barrier_eV_per_cell": 0.45, "barrier_over_the_lowest_uniform_one": 0.63, "rows_of_oxygen_at_the_top": {"under a fifth of the way": 5, "on their way": 3, "over four fifths of the way": 0}}, "top": {"r²SCAN+rVV10": {"a_b_c_A": [5.305, 5.086, 5.108], "volume_per_cation_site_A3": 34.45, "by_element": {"Ca": {"coordination": 6.7, "bond_A": 2.315, "bader_charge_e": 1.59}, "Zr": {"coordination": 6.3, "bond_A": 2.133, "bader_charge_e": 2.69}, "W": {"coordination": 5.2, "bond_A": 1.894, "bader_charge_e": 3.14}, "O": {"coordination": 3.0, "bond_A": 2.111, "bader_charge_e": -1.32}}, "mean_anion_shifts_from_fluorite_A": {"tetragonal_along_a": 0.349, "polar_along_c": 0.172, "antipolar_along_c": 0.182}}, "gap_eV": {"r²SCAN+rVV10": 3.15, "HSE06": 4.2}}}, "changes": {"from": "ZrO2, stress-free", "the barrier to uniform reversal by the tetragonal structure, in meV per formula unit": {"r²SCAN+rVV10": -20.1, "r²SCAN": -23.6, "PBEsol": -17.9, "LDA": -14.8, "HSE06": -24.1, "methods_agree_on_the_sign": "yes"}, "the barrier to uniform reversal with the layers changing roles, in meV per formula unit": "Not compared, as the two cases' bands pass by different structures halfway.", "the barrier to uniform reversal across the cation planes, in meV per formula unit": {"r²SCAN+rVV10": -10.6, "r²SCAN": -12.3, "PBEsol": -11.4, "LDA": -9.5, "HSE06": -13.9, "methods_agree_on_the_sign": "yes"}, "the barrier on the lowest free path found, in meV per formula unit": {"r²SCAN+rVV10": -28.2, "r²SCAN": -33.1, "PBEsol": -25.5, "LDA": -21.4, "HSE06": -35.2, "methods_agree_on_the_sign": "yes"}, "the polarisation that reverses by the tetragonal structure, in μC/cm²": {"r²SCAN+rVV10": -1.2, "r²SCAN": -2.0, "PBEsol": -1.4, "LDA": -0.8, "methods_agree_on_the_sign": "yes"}, "the polarisation that reverses across the cation planes, in μC/cm²": {"r²SCAN+rVV10": 0.7, "r²SCAN": 1.4, "PBEsol": 0.9, "LDA": 0.6, "methods_agree_on_the_sign": "yes"}}, "r²SCAN+rVV10_structure_at_the_top_by_the_tetragonal_structure": {"cell_A": [[10.544, 0.0, 0.0], [0.0, 10.203, 0.0], [0.0, 0.0, 10.191]], "fractional_positions": {"Ca": "0.0097 0.0049 0.0132; 0.5105 0.4910 0.5126", "Zr": "0.0095 0.0060 0.5081; 0.9868 0.2469 0.2588; 0.9975 0.2441 0.7589; 0.0014 0.5063 0.0069; 0.0037 0.5004 0.5141; 0.9936 0.7506 0.2607; 0.9863 0.7489 0.7624; 0.2391 0.0119 0.2521; 0.2386 0.0016 0.7582; 0.2607 0.2410 0.9980; 0.2647 0.2383 0.5083; 0.2404 0.4997 0.7611; 0.2629 0.7573 0.0159; 0.2530 0.7455 0.5066; 0.5089 0.0091 0.0156; 0.5095 0.9974 0.5037; 0.5043 0.2485 0.2691; 0.4930 0.2400 0.7569; 0.5037 0.5107 0.0100; 0.5092 0.7496 0.2602; 0.7459 0.0109 0.2577; 0.7530 0.0006 0.7697; 0.7596 0.2487 0.0064; 0.7579 0.2449 0.5188; 0.7376 0.5053 0.2582; 0.7440 0.4995 0.7591; 0.7635 0.7588 0.0122; 0.7578 0.7371 0.5058", "W": "0.2274 0.5032 0.2628; 0.4832 0.7399 0.7567", "O": "0.1457 0.1515 0.1416; 0.1090 0.1383 0.3861; 0.1452 0.1260 0.6319; 0.1237 0.1461 0.8789; 0.0724 0.4104 0.1745; 0.1680 0.3943 0.3961; 0.0957 0.3815 0.6493; 0.1625 0.3969 0.9141; 0.1594 0.6271 0.1441; 0.1013 0.6310 0.3859; 0.1478 0.6261 0.6342; 0.0972 0.6373 0.8898; 0.1110 0.8751 0.1658; 0.1705 0.8961 0.4150; 0.0804 0.8884 0.6597; 0.1718 0.8868 0.9044; 0.3946 0.1465 0.1330; 0.3618 0.0921 0.3886; 0.3943 0.1113 0.6330; 0.3631 0.1035 0.8865; 0.3174 0.3974 0.1577; 0.4051 0.3350 0.4073; 0.3397 0.3573 0.6607; 0.4145 0.3566 0.9106; 0.4065 0.6438 0.1304; 0.3360 0.5983 0.3725; 0.3981 0.6219 0.6505; 0.3485 0.6162 0.8893; 0.3557 0.8945 0.1380; 0.4186 0.8351 0.4185; 0.3289 0.8465 0.6672; 0.4255 0.8479 0.8972; 0.6419 0.1358 0.1357; 0.6087 0.1254 0.3864; 0.6461 0.1078 0.6336; 0.6082 0.1465 0.8905; 0.5697 0.4022 0.1655; 0.6682 0.3708 0.3950; 0.6091 0.3634 0.6649; 0.6663 0.4114 0.9236; 0.6509 0.6341 0.1272; 0.6142 0.6351 0.3798; 0.6453 0.6332 0.6454; 0.5878 0.6520 0.8789; 0.5982 0.8918 0.1587; 0.6644 0.8876 0.4102; 0.5666 0.8682 0.6696; 0.6632 0.9065 0.9193; 0.8825 0.1284 0.1412; 0.8580 0.1114 0.3909; 0.8990 0.1188 0.6361; 0.8572 0.1290 0.8788; 0.8332 0.3685 0.1551; 0.9192 0.3505 0.4172; 0.8485 0.3665 0.6559; 0.9137 0.3635 0.9052; 0.9011 0.6284 0.1327; 0.8567 0.6069 0.3858; 0.8953 0.6175 0.6354; 0.8463 0.6186 0.8876; 0.8461 0.8668 0.1619; 0.9186 0.8522 0.4145; 0.8241 0.8588 0.6545; 0.8992 0.8633 0.8945"}}, "notes_on_the_results": {"doubts": ["On the free path HSE06 has only a point at the r²SCAN+rVV10 top, and is much lower there. Its own top may lie elsewhere on that path and be higher."]}, "run_times": ["tighter r²SCAN+rVV10 relaxations of the phases in our DFT code, 12 runs (96 atoms): 49 to 89 s each on 8 vCPUs (AMD EPYC 9755).", "one route's r²SCAN+rVV10 relaxations and elastic bands in our DFT code, with starts and steps from PET-MAD, 4 runs (96 atoms): 792 to 2,869 s each on 8 vCPUs (AMD EPYC 9755).", "a search for paths with PET-MAD, and its r²SCAN+rVV10 saddles in our DFT code, 2 runs (96 atoms): 1,286 to 1,584 s each on 16 vCPUs (AMD EPYC 9755, Intel Xeon 6975P-C).", "r²SCAN+rVV10 single points in our DFT code, with a search for lower electronic states and Bader charges (96 atoms): 1,471 s on 8 vCPUs (AMD EPYC 9755).", "the phases, bands and saddle relaxed again in r²SCAN, in our DFT code, with steps from PET-MAD (96 atoms): 2,098 s on 8 vCPUs (AMD EPYC 9755).", "tighter r²SCAN relaxations of the phases in our DFT code (96 atoms): 179 s on 8 vCPUs (AMD EPYC 9755).", "r²SCAN single points in our DFT code, with a search for lower electronic states (96 atoms): 581 s on 8 vCPUs (AMD EPYC 9755).", "the phases, bands and saddle relaxed again in PBEsol, in our DFT code, with steps from PET-MAD (96 atoms): 1,240 s on 8 vCPUs (AMD EPYC 9755).", "tighter PBEsol relaxations of the phases in our DFT code (96 atoms): 136 s on 8 vCPUs (AMD EPYC 9755).", "PBEsol single points in our DFT code, with a search for lower electronic states (96 atoms): 187 s on 8 vCPUs (AMD EPYC 9755).", "the phases, bands and saddle relaxed again in LDA, in our DFT code, with steps from PET-MAD (96 atoms): 1,736 s on 8 vCPUs (AMD EPYC 9755).", "tighter LDA relaxations of the phases in our DFT code (96 atoms): 113 s on 8 vCPUs (AMD EPYC 9755).", "LDA single points in our DFT code, with a search for lower electronic states (96 atoms): 145 s on 8 vCPUs (AMD EPYC 9755).", "HSE06 single points in our DFT code, with a search for lower electronic states (96 atoms): 63 s on one H100.", "r²SCAN+rVV10 single points in our DFT code, with a search for lower electronic states and Berry phases (96 atoms): 2,757 s on 8 vCPUs (AMD EPYC 9755).", "r²SCAN single points in our DFT code, with a search for lower electronic states and Berry phases (96 atoms): 2,095 s on 8 vCPUs (AMD EPYC 9755).", "PBEsol single points in our DFT code, with a search for lower electronic states and Berry phases (96 atoms): 500 s on 8 vCPUs (AMD EPYC 9755).", "LDA single points in our DFT code, with a search for lower electronic states and Berry phases (96 atoms): 544 s on 8 vCPUs (AMD EPYC 9755).", "r²SCAN+rVV10 single points in our DFT code, with a search for lower electronic states, 2 runs (96 atoms): 169 to 173 s each on 8 vCPUs (AMD EPYC 9755)."]}